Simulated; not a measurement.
{"material": "amorphous Hf₆₄Sc₃₆ oxide", "nominal_atomic_percent": {"Hf": 22.7, "O": 64.54, "Sc": 12.77}, "how_its_cells_were_made": "The learned potential PET-MAD-S 1.6 cooled 6 melts of about 100 atoms (starting temperature 3900 to 4500 K) at 93 to 780 K/ps, with its pressure corrected to DFT's, to 45% of their starting temperature, and then to 300 K in a few ps. VASP, in r²SCAN+rVV10 without spin, then relaxed each glass's atoms and volume at 0 K. Springs kept the hot anions from pairing. So fast a quench leaves more disorder than a real glass has, and the composition may really crystallise or unmix.", "cells": 6, "density": {"method": "The volume that VASP's r²SCAN+rVV10 gave after the learned potential's quench.", "known_error": "It was 4% from the measured density (root mean square) in 45 oxide glasses and dense films.", "g_per_cm3": 7.64}, "thermal_conductivity": {"method": "Calculated by the harmonic theory of Allen and Feldman, in r²SCAN+rVV10 without spin, by our plane-wave PAW DFT code. That relaxed each cell's atoms again at its volume, to 0.003 eV/Å, and found its force constants by perturbation theory, at 500 eV and Γ. They were interpolated to 4×4×4 wavevectors, with the long-ranged forces of the Born charges. A mode's diffusivity sums its couplings to the others by the heat flux, and we gave that sum's delta function a Gaussian's standard deviation of 1.1 to 1.2 meV, which is four spacings of the lower half of the modes. The modes have Bose–Einstein statistics, and the structure is frozen at every temperature. Anharmonicity, the long free paths of sound waves, any electrons' heat and a film's interfaces are left out.", "known_error": "It usually reads low, and it failed its check on films. For about 55 bulk oxide glasses at room temperature, it gave a median 0.8 of the measured value, and 0.65 to 1.1 for eight in ten. About a quarter of those were measured as diffusivities, which we multiplied by our own heat capacities. For 19 oxide and nitride films the median was 0.8 too, but that range was 0.5 to 1.6, and it predicted the changes between one laboratory's films no better than assuming none. In–Zn and In–Ga–Zn oxides read 0.45 to 0.75, and no oxide of Hf or Zr could be checked. Other temperatures are nearly unchecked, and the cold values can be much lower still, as Si₃N₄'s was at 100 K.", "numerical_tests": "In tests on three to fourteen oxide cells each, other k-points, a higher cutoff or HSE06 moved the value at 300 K by under 2%. Twice the atoms moved Al₂O₃'s by 2%, and SiO₂'s by −1 ± 8%. VASP's force constants, with our own sum, agreed within 3% in two cells.", "cautions": ["Some of these results are doubtful; see the notes after them."], "at_300_k_w_per_m_k": 0.881, "its_standard_error_over_the_cells": 0.01, "by_cell_at_300_k_w_per_m_k": {"1": 0.863, "2": 0.906, "3": 0.92, "4": 0.878, "5": 0.841, "6": 0.877}, "thermal_diffusivity_at_300_k_mm2_per_s": 0.346, "by_temperature_w_per_m_k": {"100 K": 0.414, "150 K": 0.589, "200 K": 0.72, "250 K": 0.814, "300 K": 0.881, "400 K": 0.963, "500 K": 1.01, "600 K": 1.04}, "notes_on_the_results": {"cautions": ["In cells 1 and 2, some interpolated modes away from Γ are imaginary, and are left out."]}}, "minimum_thermal_conductivity": {"method": "Cahill and Pohl's formula, for comparison, with the speeds of sound from Voigt's averages of VASP's r²SCAN+rVV10 elastic constants. For those a learned potential proposed how the ions follow a strain.", "known_error": "For about 75 oxides and nitrides, the value at 300 K was a median 1.0 times the measured one, and 0.7 to 1.6 for eight in ten. Such cells' Young's moduli average about a fifth under the measured ones, so the speeds are probably a tenth low.", "longitudinal_and_transverse_speeds_km_per_s": [4.98, 2.62], "at_300_k_w_per_m_k": 0.95, "at_high_temperature_w_per_m_k": 1.1}, "thermodynamics": {"method": "Our harmonic sums over the same r²SCAN+rVV10 modes of our DFT code, at constant volume.", "known_error": "They weren't checked against measurements. They leave out anharmonicity, expansion, the glass transition and the configurational entropy.", "heat_capacity_j_per_g_k": {"100 K": 0.134, "150 K": 0.205, "200 K": 0.262, "250 K": 0.303, "300 K": 0.334, "400 K": 0.372, "500 K": 0.394, "600 K": 0.407}, "vibrational_entropy_at_300_k_j_per_k_and_mole_of_atoms": 19.6, "zero_point_energy_mev_per_atom": 67.7}, "vibrations": {"method": "Our sums over the same harmonic r²SCAN+rVV10 modes and Allen–Feldman diffusivities of our DFT code, with the cells pooled. A participation ratio is 1 where all atoms share a mode's energy equally.", "known_error": "They weren't checked against measurements. In four cells of various glasses, VASP's wavenumbers agreed within about 5 cm⁻¹ (root mean square). So small a cell describes the lowest band poorly, and overstates a localised mode's participation ratio.", "columns": ["per cent of the modes", "their mean diffusivity in mm²/s", "per cent of the conductivity at 300 K", "their mean participation ratio at Γ", "per cent of the infrared intensity at Γ, by the Born charges of every cell"], "by_wavenumber_per_cm": {"0 to 50": [1.6, 0.916, 5.7, 0.16, 0.1], "50 to 100": [7.2, 0.494, 13.3, 0.22, 0.7], "100 to 150": [9.3, 0.383, 13.2, 0.25, 1.4], "150 to 200": [8.5, 0.344, 10.5, 0.33, 3.3], "200 to 250": [7.9, 0.306, 8.4, 0.38, 6.1], "250 to 300": [7.8, 0.308, 8.0, 0.39, 11.3], "300 to 350": [7.9, 0.328, 8.1, 0.39, 14.5], "350 to 400": [7.8, 0.329, 7.6, 0.39, 15.1], "400 to 450": [7.6, 0.318, 6.6, 0.37, 13.5], "450 to 500": [7.3, 0.301, 5.5, 0.35, 10.8], "500 to 550": [6.8, 0.288, 4.5, 0.33, 8.6], "550 to 600": [5.9, 0.255, 3.2, 0.3, 6.0], "600 to 650": [4.0, 0.256, 1.9, 0.28, 2.9], "650 to 700": [3.6, 0.279, 1.7, 0.28, 2.0], "700 to 750": [3.5, 0.232, 1.2, 0.23, 1.5], "750 to 800": [2.4, 0.153, 0.5, 0.12, 1.2], "800 to 850": [1.0, 0.098, 0.1, 0.06, 0.8], "850 to 900": [0.1, 0.068, 0.0, 0.03, 0.1]}}, "dielectric_response": {"method": "Perturbation theory in r²SCAN+rVV10 by our DFT code, on a shifted 2×2×2 mesh, with the ions' part from the harmonic modes at Γ. One soft mode can dominate that part in a cell, so these are medians over every cell.", "known_error": "These weren't themselves checked against measurements. In 356 oxide cells both constants were a median 2% above those of a method in VASP, whose static constant erred by about 25% against measured oxides. That one was 1.6 to 1.8 times too high for five of nine films with much La or Zr, and only 0.4 to 0.6 of the four highest measured constants, those of Nb₂O₅, SrTa₂O₆, LaLuO₃ and a bismuth borate.", "electronic_dielectric_constant": 4.34, "static_dielectric_constant": 21.0, "mean_born_charges_e": {"Hf": 4.97, "O": -2.49, "Sc": 3.81}}, "notes_on_the_results": {"remarks": ["2 of the 6 melts showed Bragg peaks at first, and ended amorphous only when cooled again, faster."]}, "run_times": ["r²SCAN+rVV10 relaxation, perturbation theory with a field and Allen–Feldman sums in our DFT code, 6 runs (96 to 104 atoms): 647 to 906 s each on 16 vCPUs (AMD EPYC)."]}